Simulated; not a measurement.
{"formula": "LiH", "space_group": "Fm-3m", "property": "the elastic constants, and the bulk, shear and Young's moduli", "method": {"name": "small strains, starting from the crystal as relaxed in vdW-DF-cx", "program": "VASP 6.6.1", "run_in": "vdW-DF-cx", "as_run": ["VASP strained the relaxed crystal, in vdW-DF-cx."], "in_general": "The cell is strained slightly along each independent direction, its atoms are relaxed, and the elastic constants are read from the stresses, in the ground state's own method and magnetic order. The moduli are Hill's means for a dense polycrystal at 0 K. They say how a perfect crystal gives at first, and nothing of when it yields or breaks. Our DFT code, VASP or ABINIT gives the forces and stresses, and our own scripts fit the constants to them. Outside our DFT code they also relax the atoms, and they correct VASP's stress for its cutoff."}, "notes": ["VASP strained the relaxed crystal, in vdW-DF-cx."], "structure": {"cell": {"a": 4.042}, "sites": [["Li", "4a", 0, 0, 0], ["H", "4b", 0.5, 0.5, 0.5]], "relaxed_in": "vdW-DF-cx", "starting_structure": "a measured one, of the deuterated compound, from the Crystallography Open Database"}, "values": {"bulk_modulus_in_GPa": 34, "shear_modulus_in_GPa": 42, "Young's_modulus_in_GPa": 89}, "notes_on_the_results": {"notes": ["Elastic constants in GPa (atoms relaxed under strains of about 1%): C₁₁ = 80.8, C₁₂ = 10.7, C₄₄ = 47.2.", "A polycrystal, by Hill's mean: bulk modulus 34.1 GPa, shear modulus 41.9 GPa, Young's modulus 89.2 GPa, Poisson's ratio 0.06."]}, "run_times": {"this_calculation": ["The learned potential PET-OMat, finite-difference Hessian to precondition DFT's relaxation, 2 runs (2 atoms): 1 s each on 4 vCPUs (AMD EPYC).", "VASP, vdW-DF-cx relaxation in a fixed cell for the elastic constants, 2 runs (2 atoms, 10×10×10 k-mesh, 1 step): 11 to 13 s each on 16 vCPUs (AMD EPYC).", "Together these used 6.5 vCPU-minutes."]}}